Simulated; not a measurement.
{"formula": "PdCuAu6", "space_group": "P4/mmm", "property": "Mössbauer parameters", "of": {"nucleus": "197Au"}, "method": {"name": "r²SCAN", "program": "dft", "known_error": "Those of linear gold(I) were 11 to 38% too small, and those of square-planar gold(III) up to 1.9 mm/s off, most of all where the measured one is near zero."}, "notes": ["Spin–orbit coupling is left out, which can move the gradients at and beside Au. In our tests it moved some heavy elements' by next to nothing, and Bi's in Bi₂Se₃ by over half."], "caution": "Some of these results are doubtful; see the notes after them.", "values": {"sites": {"Au1": {"isomer_shift_mm_per_s": null, "quadrupole_splitting_mm_per_s": 0.42, "Vzz_1e21_V_per_m2": 3.93, "asymmetry": 0, "Vzz_axis": "along c"}, "Au2": {"isomer_shift_mm_per_s": null, "quadrupole_splitting_mm_per_s": -0.59, "Vzz_1e21_V_per_m2": -5.55, "asymmetry": 0, "Vzz_axis": "along c"}, "Au3": {"isomer_shift_mm_per_s": null, "quadrupole_splitting_mm_per_s": -0.13, "Vzz_1e21_V_per_m2": -1.23, "asymmetry": 0.41, "Vzz_axis": "at right angles to c"}}}, "structure": {"cell": {"a": 4.037, "c": 8.089}, "sites": [["Pd", "1a", 0, 0, 0], ["Cu", "1b", 0, 0, 0.5], ["Au", "1c", 0.5, 0.5, 0], ["Au", "1d", 0.5, 0.5, 0.5], ["Au", "4i", 0, 0.5, 0.2552]], "relaxed_in": "r²SCAN", "starting_structure": "a calculated one from the Alexandria database"}, "ground_state": {"method": "r²SCAN", "program": "dft", "energy_above_hull_meV_per_atom": 9, "magnetic_order": "none"}, "notes_on_the_results": {"notes": ["The parameters are for atoms at rest. Velocities are for the γ ray of 77.3 keV. The splitting has the sign of eQVzz, for the ground level's tabulated quadrupole moment Q of +547 mb (Stone, IAEA, INDC(NDS)-0833, 2021). A site's number counts its element's sites in the structure's order.", "At Au1 the isomer shift comes out as −0.28 mm/s.", "At Au1, a coarser mesh of k-points changes the quadrupole splitting by 0.03 mm/s.", "At Au2 the isomer shift comes out as +0.17 mm/s.", "At Au3 the isomer shift comes out as −0.07 mm/s.", "At Au3, a coarser mesh of k-points changes the quadrupole splitting by 0.02 mm/s.", "By Löwdin's projections in the DFT code, Au1's d orbitals hold 9.76 electrons, and dxy + dx²−y² − (dxz + dyz)/2 − dz² is +0.01, with z along the axis of Vzz; Au2's d orbitals hold 9.77 electrons, and dxy + dx²−y² − (dxz + dyz)/2 − dz² is +0.01, with z along the axis of Vzz; Au3's d orbitals hold 9.76 electrons, and dxy + dx²−y² − (dxz + dyz)/2 − dz² is +0.01, with z along the axis of Vzz. These counts move charge from anions to cations, so they compare only between sites with like neighbours, and to about 0.03 electron. A positive imbalance makes Vzz more positive, but uneven p orbitals, which aren't counted, often outweigh it.", "The isomer shift is against a source in Pt, from the density at the nucleus by a straight line that is fitted to the measured shifts of 12 sites. It misses those by nearly a fifth of their range, so the shift isn't given as a value."]}, "run_times": {"this_property": ["r²SCAN single point with electric field gradients (8 atoms, 2,800 k-points): 36 s on 4 vCPUs (Intel Xeon).", "r²SCAN single point with electric field gradients on a coarser k-mesh as a check (8 atoms, 1,440 k-points): 34 s on 4 vCPUs (Intel Xeon).", "r²SCAN single point (8 atoms, 648 k-points): 29 s on 4 vCPUs (AMD EPYC).", "Together these used 6.6 vCPU-minutes."]}}